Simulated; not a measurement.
{"formula": "Ti2MoRh9", "space_group": "P4/mmm", "property": "plasma frequency and Fermi velocity", "method": {"name": "r²SCAN", "program": "The DFT code and BoltzTraP2 26.3.1", "known_error": "In our tests on 28 metals, its plasma frequencies missed the measured ones by 13% in the median and were mostly too high, most of all in the magnets Fe and FeSn, at 1.7 and 2.6 times the measured."}, "notes": ["BoltzTraP2 interpolated the bands from 767 irreducible k-points. The sums over the Fermi surface are at 300 K, without spin–orbit coupling. The plasma frequency is Drude's, unscreened. All electrons are taken to have one mean free path λ, which isn't calculated. Correlations that make electrons heavier are left out."], "structure": {"cell": {"a": 3.822, "c": 11.482}, "sites": [["Ti", "2g", 0, 0, 0.3376], ["Mo", "1a", 0, 0, 0], ["Rh", "1c", 0.5, 0.5, 0], ["Rh", "2e", 0, 0.5, 0.5], ["Rh", "2h", 0.5, 0.5, 0.3323], ["Rh", "4i", 0, 0.5, 0.164]], "relaxed_in": "r²SCAN", "starting_structure": "a calculated one from the Alexandria database"}, "values": {"plasma_frequency_eV": 5.23, "rms_fermi_velocity_1e5_m_per_s": 5.15, "resistivity_times_mean_free_path_1e-16_ohm_m2": 9.75, "lowest_plasma_frequency_eV": 4.73, "highest_plasma_frequency_eV": 5.47, "resistivity_times_mean_free_path_along_best_axis_1e-16_ohm_m2": 8.74, "resistivity_times_mean_free_path_along_worst_axis_1e-16_ohm_m2": 12.7}, "ground_state": {"method": "r²SCAN", "program": "dft", "energy_above_hull_meV_per_atom": 0, "magnetic_order": "none"}, "notes_on_the_results": {"notes": ["The plasma frequency is 5.47 eV in the ab plane and 4.73 along c, with a root mean square of 5.23. On their own k-mesh, these sums have 0.55 states per eV and atom at the Fermi level.", "The resistivity times λ is 8.74 × 10⁻¹⁶ Ω m² in the ab plane and 12.7 along c, with a harmonic mean of 9.75."]}, "run_times": {"this_property": ["r²SCAN single point with band energies (12 atoms, 256 k-points, bands at 56 k-points): 37 s on 4 vCPUs (Intel Xeon).", "r²SCAN single point with band energies, 6 runs (12 atoms, 256 k-points): from 8 s (bands at 315 k-points) to 67 s (bands at 320 k-points) on 16 vCPUs, summing to 2.7 min.", "BoltzTraP2, band interpolation and Boltzmann transport, 4 runs (12 atoms, 14 bands): from 4 s (56 irreducible k-points) to 9 s (767 irreducible k-points) on 4 vCPUs (AMD EPYC), summing to 24 s.", "Together these used 47 vCPU-minutes."]}}